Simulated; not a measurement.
{"formula": "Ba2GeO4", "space_group": "Pnma", "property": "spin–orbit splittings at the band edges", "method": {"name": "r²SCAN with spin–orbit coupling", "program": "dft", "known_error": "In our tests on 11 semiconductors with no atom heavier than tellurium, r²SCAN's split-off energies were typically 5% under the measured ones (in Carrier and Wei, arXiv:cond-mat/0403409), while its gaps are usually too narrow, and its spin splittings have had only one test against measurement (Sakano et al., arXiv:1205.3005)."}, "notes": ["The bands, and so the gap, were made self-consistent with spin–orbit coupling, with no atom moved.", "The crystal has an inversion, which with time reversal keeps every level twofold, so no band's spins are split.", "The remaining notes are on the crystal's structure and ground state.", "The gap in r²SCAN is typically 20 to 30% too narrow, by our tests."], "caution": "The crystal's structure or ground state is in some doubt; see the notes after the results.", "values": {"r²SCAN_gap_without_the_coupling_eV": 3.5, "r²SCAN_gap_with_the_coupling_eV": 3.5, "valence_top_at": "Γ", "conduction_bottom_at": "Γ", "valence_spin_splitting_meV": 0, "valence_spin_splitting_coefficient_α_eV_Å": 0, "conduction_spin_splitting_meV": 0, "conduction_spin_splitting_coefficient_α_eV_Å": 0}, "structure": {"cell": {"a": 12.64, "b": 7.823, "c": 5.587}, "sites": [["Ba", "4a", 0, 0, 0], ["Ba", "4c", 0.2154, 0.25, 0.4849], ["Ge", "4c", 0.3997, 0.25, 0.9343], ["O", "4c", 0.0299, 0.25, 0.6899], ["O", "4c", 0.4065, 0.25, 0.2483], ["O", "8d", 0.1647, 0.5687, 0.311]], "relaxed_in": "r²SCAN", "starting_structure": "a calculated one from the Materials Project"}, "ground_state": {"method": "r²SCAN", "program": "dft", "energy_above_hull_meV_per_atom": 72, "magnetic_order": "none"}, "notes_on_the_results": {"notes": ["Without the coupling, neither edge is a threefold level that lies clear of the other bands, so no split-off energy is given.", "The remaining notes are on the crystal's structure and ground state.", "The crystal lies 72 meV per atom above another structure of this formula, one from the Materials Project in space group P2_1/c."]}, "run_times": {"this_property": ["r²SCAN+SOC single point with band energies (28 atoms, 16 k-points, with a search for the band edges over many further k-points): 26 s on 16 vCPUs (AMD EPYC)."]}}